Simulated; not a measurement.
{"material": "amorphous Al₀.₆Si₀.₄O₁.₀₃N₀.₄₄ on GaN", "family": "amorphous insulators on GaN and silicon carbide", "design": {"channel": "GaN", "host": "Al", "guest": "Si", "share": 0.4, "nitrogen": 0.3}, "what": "one periodic stack of amorphous Al₀.₆Si₀.₄O₁.₀₃N₀.₄₄ and GaN(0001), with two interfaces", "formula": "Al33Ga120H18N147O62Si22", "method": "Quenched from the melt with the learned potential PET-MAD, and partly relaxed in r²SCAN with the channel's inner planes held. The barriers use this stack's line-up, HSE06 edges for the channel, and dielectric-dependent PBE0 edges for the vibrating glass. The channel is two mirrored halves, whose backs are capped with hydrogen and face each other across a gap.", "check_against_measurements": {"summary": "Barriers for holes were compared with 18 photoemission values from three groups, mostly of simple oxides on GaN. A change of insulator within one group's values was 0.63 eV off, against 1.03 eV for predicting no change, but among the metal oxides alone it was hardly better than predicting no change. Barriers for electrons failed the same check (1.6 eV off, no better than no change), and oxynitrides, the interface's own dipole and the other properties are unchecked.", "properties": {"barrier for holes": {"bar": "missed, with an error in a change of 0.63 eV, where 0.5 was allowed and predicting no change gives 1.03", "least_change_taken_as_resolved": "0.65 eV"}}, "failed": {"barrier for electrons": "an error in a change of 1.63 eV, against a bar of 0.50 and 1.60 for predicting no change"}}, "known_limit": "Against 12 measured cases on GaN and SiC, ten of this method's conduction edges were within about 0.8 eV, as often high as low. MgO's was about 3 eV too low, and that of an oxide of Al and Ti 1.5 eV too high. So a change in the barrier for electrons between insulators was no better than predicting none.", "caveats": ["By our own rule, a cell is partly crystallised if its cations' strongest Bragg peak is over half a perfect crystal's. Glassy ones have 0.15 to 0.4 of it, and some lie between.", "The hybrid's gaps of these glasses can miss those of real films by about 2 eV either way. Silica's is 9.9 eV against a measured 8.9 (Afanas'ev and Stesmans, 2000), and MgO's barriers on GaN are 2.3 eV for holes and 0.1 for electrons, against a measured 1.2 and 2.8 (Supardan and colleagues, 2019)."], "against_photoemission": "This very pair wasn't compared. In the check's Al₂O₃ on GaN, the insulator's conduction edge over the channel's valence edge is 0.13 eV above the median of 3 series of measurements (whose values span 0.8 eV), and the barrier for holes is within 0.1 eV of the median of 2 series of measurements (whose values span 0.8 eV). In the check's Al₀.₆₄Ti₀.₃₆O₁.₆₈ on GaN, the insulator's conduction edge over the channel's valence edge is 1.55 eV above one group's measured value, and the barrier for holes is 0.66 eV above one group's measured value. Nitrogen moves the valence edge, and this design may miss by another amount.", "quench_ps": 13.8, "partly_crystallised": false, "strongest_bragg_peak_of_the_cations": 0.232, "barriers_ev": {"electrons": 2.958, "holes": 0.184}, "r2scan_gap_at_one_k_point_ev": 0.393, "largest_force_left_ev_angstrom": 0.077, "structure_from_learned_potential": {"lattice_angstrom": [[9.567, 5.524, 0.0], [-9.567, 5.524, 0.0], [0.0, 0.0, 47.602]], "sites_fractional": [["Ga", 0.9972, 0.5022, 0.5873], ["Ga", 0.1691, 0.8378, 0.5873], ["Ga", 0.0009, 0.9994, 0.5878], ["Ga", 0.1576, 0.3242, 0.5854], ["Ga", 0.3334, 0.6708, 0.5866], ["Ga", 0.3324, 0.1731, 0.5899], ["Ga", 0.5024, 0.5026, 0.5896], ["Ga", 0.6662, 0.8333, 0.5913], ["Ga", 0.5019, 0.0007, 0.588], ["Ga", 0.6581, 0.3358, 0.588], ["Ga", 0.8374, 0.6692, 0.5918], ["Ga", 0.8317, 0.173, 0.5891], ["N", 0.1682, 0.6701, 0.5745], ["N", 0.3368, 0.006, 0.5766], ["N", 0.1639, 0.1622, 0.5734], ["N", 0.3289, 0.4986, 0.5773], ["N", 0.5024, 0.8336, 0.5756], ["N", 0.4959, 0.3371, 0.5744], ["N", 0.6712, 0.6715, 0.5768], ["N", 0.8315, 0.0023, 0.5782], ["N", 0.6648, 0.1703, 0.5754], ["N", 0.8282, 0.5014, 0.576], ["N", 0.9991, 0.8324, 0.5754], ["N", 0.9963, 0.335, 0.574], ["Ga", 0.1668, 0.6671, 0.5338], ["Ga", 0.3341, 0.0017, 0.5349], ["Ga", 0.1668, 0.1656, 0.5335], ["Ga", 0.3335, 0.4996, 0.5348], ["Ga", 0.5013, 0.8338, 0.5343], ["Ga", 0.4992, 0.3336, 0.5342], ["Ga", 0.6681, 0.6675, 0.5355], ["Ga", 0.8329, 0.0002, 0.5354], ["Ga", 0.6667, 0.1676, 0.5345], ["Ga", 0.8321, 0.5006, 0.5348], ["Ga", 0.999, 0.8324, 0.5345], ["Ga", 0.9988, 0.3334, 0.5337], ["N", 0.0, 0.5, 0.5214], ["N", 0.1667, 0.8333, 0.5214], ["N", 0.0, 0.0, 0.5214], ["N", 0.1667, 0.3333, 0.5214], ["N", 0.3333, 0.6667, 0.5214], ["N", 0.3333, 0.1667, 0.5214], ["N", 0.5, 0.5, 0.5214], ["N", 0.6667, 0.8333, 0.5214], ["N", 0.5, 0.0, 0.5214], ["N", 0.6667, 0.3333, 0.5214], ["N", 0.8333, 0.6667, 0.5214], ["N", 0.8333, 0.1667, 0.5214], ["Ga", 0.0, 0.5, 0.4803], ["Ga", 0.1667, 0.8333, 0.4803], ["Ga", 0.0, 0.0, 0.4803], ["Ga", 0.1667, 0.3333, 0.4803], ["Ga", 0.3333, 0.6667, 0.4803], ["Ga", 0.3333, 0.1667, 0.4803], ["Ga", 0.5, 0.5, 0.4803], ["Ga", 0.6667, 0.8333, 0.4803], ["Ga", 0.5, 0.0, 0.4803], ["Ga", 0.6667, 0.3333, 0.4803], ["Ga", 0.8333, 0.6667, 0.4803], ["Ga", 0.8333, 0.1667, 0.4803], ["N", 0.1667, 0.6667, 0.4669], ["N", 0.3333, 1.0, 0.4669], ["N", 0.1667, 0.1667, 0.4669], ["N", 0.3333, 0.5, 0.4669], ["N", 0.5, 0.8333, 0.4669], ["N", 0.5, 0.3333, 0.4669], ["N", 0.6667, 0.6667, 0.4669], ["N", 0.8333, 1.0, 0.4669], ["N", 0.6667, 0.1667, 0.4669], ["N", 0.8333, 0.5, 0.4669], ["N", 0.0, 0.8333, 0.4669], ["N", 1.0, 0.3333, 0.4669], ["Ga", 0.1667, 0.6667, 0.4257], ["Ga", 0.3333, 1.0, 0.4257], ["Ga", 0.1667, 0.1667, 0.4257], ["Ga", 0.3333, 0.5, 0.4257], ["Ga", 0.5, 0.8333, 0.4257], ["Ga", 0.5, 0.3333, 0.4257], ["Ga", 0.6667, 0.6667, 0.4257], ["Ga", 0.8333, 1.0, 0.4257], ["Ga", 0.6667, 0.1667, 0.4257], ["Ga", 0.8333, 0.5, 0.4257], ["Ga", 0.0, 0.8333, 0.4257], ["Ga", 1.0, 0.3333, 0.4257], ["N", 0.0, 0.5, 0.4123], ["N", 0.1667, 0.8333, 0.4123], ["N", 0.0, 0.0, 0.4123], ["N", 0.1667, 0.3333, 0.4123], ["N", 0.3333, 0.6667, 0.4123], ["N", 0.3333, 0.1667, 0.4123], ["N", 0.5, 0.5, 0.4123], ["N", 0.6667, 0.8333, 0.4123], ["N", 0.5, 0.0, 0.4123], ["N", 0.6667, 0.3333, 0.4123], ["N", 0.8333, 0.6667, 0.4123], ["N", 0.8333, 0.1667, 0.4123], ["Ga", 0.0, 0.5, 0.3712], ["Ga", 0.1667, 0.8333, 0.3712], ["Ga", 0.0, 0.0, 0.3712], ["Ga", 0.1667, 0.3333, 0.3712], ["Ga", 0.3333, 0.6667, 0.3712], ["Ga", 0.3333, 0.1667, 0.3712], ["Ga", 0.5, 0.5, 0.3712], ["Ga", 0.6667, 0.8333, 0.3712], ["Ga", 0.5, 0.0, 0.3712], ["Ga", 0.6667, 0.3333, 0.3712], ["Ga", 0.8333, 0.6667, 0.3712], ["Ga", 0.8333, 0.1667, 0.3712], ["N", 0.1667, 0.6667, 0.3577], ["N", 0.3333, 1.0, 0.3577], ["N", 0.1667, 0.1667, 0.3577], ["N", 0.3333, 0.5, 0.3577], ["N", 0.5, 0.8333, 0.3577], ["N", 0.5, 0.3333, 0.3577], ["N", 0.6667, 0.6667, 0.3577], ["N", 0.8333, 1.0, 0.3577], ["N", 0.6667, 0.1667, 0.3577], ["N", 0.8333, 0.5, 0.3577], ["N", 0.0, 0.8333, 0.3577], ["N", 1.0, 0.3333, 0.3577], ["H", 0.3333, 1.0, 0.3363], ["H", 0.1667, 0.1667, 0.3363], ["H", 0.3333, 0.5, 0.3363], ["H", 0.5, 0.8333, 0.3363], ["H", 0.6667, 0.6667, 0.3363], ["H", 0.6667, 0.1667, 0.3363], ["H", 0.8333, 0.5, 0.3363], ["H", 0.0, 0.8333, 0.3363], ["H", 1.0, 0.3333, 0.3363], ["Ga", 0.0026, 0.4994, 0.0033], ["Ga", 0.1723, 0.8325, 0.0002], ["Ga", 0.0052, 0.0037, 0.0004], ["Ga", 0.1767, 0.3424, 0.0015], ["Ga", 0.3346, 0.6714, 0.0028], ["Ga", 0.3432, 0.1688, 0.9975], ["Ga", 0.4998, 0.5025, 0.998], ["Ga", 0.6612, 0.8319, 0.9946], ["Ga", 0.5002, 0.9977, 0.0021], ["Ga", 0.6707, 0.335, 0.9969], ["Ga", 0.8412, 0.6689, 0.0001], ["Ga", 0.8393, 0.1619, 0.0006], ["N", 0.1627, 0.6665, 0.0156], ["N", 0.3358, 0.002, 0.0136], ["N", 0.1751, 0.171, 0.0113], ["N", 0.3387, 0.5059, 0.0148], ["N", 0.5082, 0.8372, 0.0146], ["N", 0.5043, 0.3363, 0.0116], ["N", 0.6698, 0.6697, 0.0104], ["N", 0.8328, 0.9922, 0.0125], ["N", 0.6722, 0.1684, 0.0121], ["N", 0.8332, 0.4975, 0.0143], ["N", 0.0074, 0.8399, 0.0135], ["N", 0.0036, 0.3309, 0.014], ["Ga", 0.1661, 0.6672, 0.0557], ["Ga", 0.3335, 0.0005, 0.0546], ["Ga", 0.1683, 0.1669, 0.054], ["Ga", 0.3347, 0.501, 0.0552], ["Ga", 0.5025, 0.8342, 0.0549], ["Ga", 0.5011, 0.3341, 0.0534], ["Ga", 0.6667, 0.6679, 0.0529], ["Ga", 0.832, 0.9974, 0.054], ["Ga", 0.6678, 0.1681, 0.0539], ["Ga", 0.8323, 0.4993, 0.0547], ["Ga", 0.001, 0.8339, 0.0545], ["Ga", 0.0002, 0.3327, 0.0551], ["N", 0.0, 0.5, 0.068], ["N", 0.1667, 0.8333, 0.068], ["N", 0.0, 0.0, 0.068], ["N", 0.1667, 0.3333, 0.068], ["N", 0.3333, 0.6667, 0.068], ["N", 0.3333, 0.1667, 0.068], ["N", 0.5, 0.5, 0.068], ["N", 0.6667, 0.8333, 0.068], ["N", 0.5, 0.0, 0.068], ["N", 0.6667, 0.3333, 0.068], ["N", 0.8333, 0.6667, 0.068], ["N", 0.8333, 0.1667, 0.068], ["Ga", 0.0, 0.5, 0.1091], ["Ga", 0.1667, 0.8333, 0.1091], ["Ga", 0.0, 0.0, 0.1091], ["Ga", 0.1667, 0.3333, 0.1091], ["Ga", 0.3333, 0.6667, 0.1091], ["Ga", 0.3333, 0.1667, 0.1091], ["Ga", 0.5, 0.5, 0.1091], ["Ga", 0.6667, 0.8333, 0.1091], ["Ga", 0.5, 0.0, 0.1091], ["Ga", 0.6667, 0.3333, 0.1091], ["Ga", 0.8333, 0.6667, 0.1091], ["Ga", 0.8333, 0.1667, 0.1091], ["N", 0.1667, 0.6667, 0.1226], ["N", 0.3333, 1.0, 0.1226], ["N", 0.1667, 0.1667, 0.1226], ["N", 0.3333, 0.5, 0.1226], ["N", 0.5, 0.8333, 0.1226], ["N", 0.5, 0.3333, 0.1226], ["N", 0.6667, 0.6667, 0.1226], ["N", 0.8333, 1.0, 0.1226], ["N", 0.6667, 0.1667, 0.1226], ["N", 0.8333, 0.5, 0.1226], ["N", 0.0, 0.8333, 0.1226], ["N", 1.0, 0.3333, 0.1226], ["Ga", 0.1667, 0.6667, 0.1637], ["Ga", 0.3333, 1.0, 0.1637], ["Ga", 0.1667, 0.1667, 0.1637], ["Ga", 0.3333, 0.5, 0.1637], ["Ga", 0.5, 0.8333, 0.1637], ["Ga", 0.5, 0.3333, 0.1637], ["Ga", 0.6667, 0.6667, 0.1637], ["Ga", 0.8333, 1.0, 0.1637], ["Ga", 0.6667, 0.1667, 0.1637], ["Ga", 0.8333, 0.5, 0.1637], ["Ga", 0.0, 0.8333, 0.1637], ["Ga", 1.0, 0.3333, 0.1637], ["N", 0.0, 0.5, 0.1771], ["N", 0.1667, 0.8333, 0.1771], ["N", 0.0, 0.0, 0.1771], ["N", 0.1667, 0.3333, 0.1771], ["N", 0.3333, 0.6667, 0.1771], ["N", 0.3333, 0.1667, 0.1771], ["N", 0.5, 0.5, 0.1771], ["N", 0.6667, 0.8333, 0.1771], ["N", 0.5, 0.0, 0.1771], ["N", 0.6667, 0.3333, 0.1771], ["N", 0.8333, 0.6667, 0.1771], ["N", 0.8333, 0.1667, 0.1771], ["Ga", 0.0, 0.5, 0.2182], ["Ga", 0.1667, 0.8333, 0.2182], ["Ga", 0.0, 0.0, 0.2182], ["Ga", 0.1667, 0.3333, 0.2182], ["Ga", 0.3333, 0.6667, 0.2182], ["Ga", 0.3333, 0.1667, 0.2182], ["Ga", 0.5, 0.5, 0.2182], ["Ga", 0.6667, 0.8333, 0.2182], ["Ga", 0.5, 0.0, 0.2182], ["Ga", 0.6667, 0.3333, 0.2182], ["Ga", 0.8333, 0.6667, 0.2182], ["Ga", 0.8333, 0.1667, 0.2182], ["N", 0.1667, 0.6667, 0.2317], ["N", 0.3333, 1.0, 0.2317], ["N", 0.1667, 0.1667, 0.2317], ["N", 0.3333, 0.5, 0.2317], ["N", 0.5, 0.8333, 0.2317], ["N", 0.5, 0.3333, 0.2317], ["N", 0.6667, 0.6667, 0.2317], ["N", 0.8333, 1.0, 0.2317], ["N", 0.6667, 0.1667, 0.2317], ["N", 0.8333, 0.5, 0.2317], ["N", 0.0, 0.8333, 0.2317], ["N", 1.0, 0.3333, 0.2317], ["H", 0.3333, 1.0, 0.2531], ["H", 0.1667, 0.1667, 0.2531], ["H", 0.3333, 0.5, 0.2531], ["H", 0.5, 0.8333, 0.2531], ["H", 0.6667, 0.6667, 0.2531], ["H", 0.6667, 0.1667, 0.2531], ["H", 0.8333, 0.5, 0.2531], ["H", 0.0, 0.8333, 0.2531], ["H", 1.0, 0.3333, 0.2531], ["O", 0.1753, 0.7047, 0.7752], ["O", 0.2, 0.3444, 0.7152], ["N", 0.4306, 0.3721, 0.6829], ["O", 0.4985, 0.0193, 0.9622], ["O", 0.0755, 0.2435, 0.6212], ["Si", 0.7029, 0.3243, 0.9238], ["O", 0.9182, 0.1974, 0.8327], ["O", 0.1783, 0.377, 0.9624], ["O", 0.1356, 0.1514, 0.8706], ["O", 0.7921, 0.4162, 0.6721], ["O", 0.6062, 0.303, 0.6266], ["Al", 0.5343, 0.5977, 0.7624], ["Si", 0.2611, 0.303, 0.7864], ["N", 0.7098, 0.3773, 0.9581], ["O", 0.9525, 0.5034, 0.718], ["Si", 0.1122, 0.656, 0.7055], ["O", 0.1087, 0.9434, 0.7699], ["Al", 0.7596, 0.931, 0.7688], ["Si", 0.1822, 0.9493, 0.7037], ["Si", 0.1628, 0.4568, 0.7914], ["N", 0.8603, 0.1493, 0.9602], ["O", 0.5995, 0.079, 0.8134], ["O", 0.8243, 0.2196, 0.6275], ["N", 0.2202, 0.5865, 0.7084], ["O", 0.9758, 0.3391, 0.6776], ["Al", 0.3924, 0.2308, 0.9228], ["Si", 0.3471, 0.9901, 0.9446], ["Al", 0.9227, 0.4373, 0.7542], ["Si", 0.102, 0.0098, 0.8548], ["Si", 0.8707, 0.5199, 0.9511], ["O", 0.5315, 0.1047, 0.7241], ["O", 0.453, 0.6373, 0.6744], ["Al", 0.0442, 0.6351, 0.8009], ["Al", 0.2703, 0.8836, 0.8892], ["N", 0.6207, 0.8513, 0.954], ["O", 0.9883, 0.472, 0.9627], ["O", 0.9811, 0.7152, 0.8225], ["O", 0.8599, 0.6375, 0.871], ["O", 0.8499, 0.9764, 0.803], ["O", 0.8028, 0.2398, 0.7172], ["Si", 0.0658, 0.0347, 0.7499], ["Al", 0.5185, 0.8536, 0.648], ["N", 0.069, 0.6604, 0.6718], ["N", 0.3198, 0.4742, 0.7735], ["O", 0.1989, 0.4551, 0.6519], ["O", 0.5575, 0.8432, 0.9048], ["N", 0.1623, 0.3203, 0.8121], ["O", 0.6469, 0.8109, 0.6321], ["Si", 0.9707, 0.6323, 0.8948], ["O", 0.0417, 0.9957, 0.6272], ["Al", 0.163, 0.2803, 0.8937], ["O", 0.9003, 0.9725, 0.7457], ["Al", 0.0338, 0.8421, 0.6456], ["Al", 0.6814, 0.6693, 0.6457], ["Si", 0.864, 0.3681, 0.6952], ["N", 0.8454, 0.9481, 0.9142], ["N", 0.1364, 0.6809, 0.8879], ["Al", 0.0133, 0.1311, 0.8097], ["O", 0.3446, 0.8634, 0.9241], ["O", 0.4573, 0.5005, 0.9607], ["Al", 0.7204, 0.459, 0.7848], ["O", 0.194, 0.943, 0.8635], ["Si", 0.5153, 0.5443, 0.6942], ["Al", 0.6543, 0.1806, 0.6397], ["Al", 0.7737, 0.8679, 0.8344], ["N", 0.6667, 0.0388, 0.7618], ["O", 0.1458, 0.4112, 0.8736], ["Si", 0.2782, 0.8262, 0.7544], ["Al", 0.2722, 0.4959, 0.7368], ["Al", 0.729, 0.1117, 0.8395], ["N", 0.9054, 0.6758, 0.9633], ["O", 0.9036, 0.5509, 0.7757], ["O", 0.6244, 0.7661, 0.7739], ["O", 0.6061, 0.4935, 0.7679], ["O", 0.0256, 0.2252, 0.9204], ["Al", 0.6641, 0.0481, 0.9462], ["Al", 0.9047, 0.558, 0.6509], ["Si", 0.5356, 0.0136, 0.7844], ["Al", 0.2584, 0.2368, 0.6993], ["N", 0.5129, 0.517, 0.6292], ["N", 0.3156, 0.5795, 0.9211], ["Al", 0.3757, 0.551, 0.6437], ["N", 0.4791, 0.8819, 0.6838], ["O", 0.6738, 0.6288, 0.6814], ["Al", 0.0047, 0.3452, 0.6394], ["Al", 0.4207, 0.7318, 0.7088], ["O", 0.1075, 0.1766, 0.7706], ["Al", 0.2494, 0.0399, 0.7921], ["N", 0.0937, 0.5125, 0.8161], ["O", 0.3167, 0.7269, 0.9692], ["O", 0.7044, 0.224, 0.8601], ["N", 0.3696, 0.9721, 0.7773], ["Al", 0.8553, 0.8041, 0.8913], ["Si", 0.8255, 0.6263, 0.8359], ["Al", 0.1555, 0.4214, 0.6881], ["Si", 0.1505, 0.1612, 0.6386], ["O", 0.7285, 0.6957, 0.8322], ["Si", 0.485, 0.0356, 0.6924], ["O", 0.5587, 0.2903, 0.905], ["Si", 0.6783, 0.8221, 0.9216], ["O", 0.3162, 0.0488, 0.9134], ["O", 0.548, 0.0022, 0.626], ["Al", 0.0088, 0.3308, 0.9489], ["N", 0.3127, 0.2108, 0.6274], ["N", 0.6859, 0.165, 0.9181], ["N", 0.8541, 0.6844, 0.6331], ["O", 0.9882, 0.7866, 0.9107], ["N", 0.012, 0.5089, 0.6261], ["O", 0.4569, 0.9683, 0.8749], ["O", 0.3344, 0.0272, 0.6868], ["O", 0.0717, 0.4211, 0.761], ["Si", 0.9324, 0.0716, 0.9378], ["Al", 0.0672, 0.3691, 0.8398], ["Si", 0.5194, 0.8543, 0.8708], ["O", 0.7337, 0.3143, 0.7601], ["O", 0.1229, 0.0493, 0.8208], ["O", 0.3961, 0.7952, 0.7417], ["O", 0.6867, 0.6955, 0.9064], ["N", 0.3086, 0.3282, 0.9168], ["N", 0.1748, 0.8116, 0.7234], ["O", 0.9275, 0.9074, 0.859], ["Al", 0.0192, 0.8415, 0.9468], ["O", 0.19, 0.8946, 0.961], ["Al", 0.4726, 0.3407, 0.646], ["O", 0.7438, 0.4741, 0.8211], ["Si", 0.3273, 0.4554, 0.9392], ["N", 0.4697, 0.5938, 0.7249], ["Si", 0.6777, 0.1677, 0.741], ["Al", 0.5857, 0.1457, 0.8861], ["O", 0.3496, 0.6995, 0.6292], ["O", 0.6039, 0.1572, 0.6735], ["Al", 0.2436, 0.5937, 0.8869], ["O", 0.3828, 0.7073, 0.8643], ["N", 0.8635, 0.486, 0.9154], ["O", 0.376, 0.1565, 0.9583], ["O", 0.3491, 0.2254, 0.789], ["Al", 0.1707, 0.6686, 0.641], ["O", 0.1635, 0.8174, 0.6261], ["N", 0.6642, 0.9266, 0.8509], ["O", 0.0658, 0.9025, 0.6792], ["N", 0.1792, 0.0802, 0.722], ["O", 0.009, 0.9992, 0.958], ["Al", 0.4047, 0.7516, 0.9382], ["O", 0.1386, 0.1925, 0.6706]]}, "structure_after_r2scan": {"lattice_angstrom": [[9.567, 5.524, 0.0], [-9.567, 5.524, 0.0], [0.0, 0.0, 47.602]], "sites_fractional": [["Ga", 0.9971, 0.5004, 0.588], ["Ga", 0.1687, 0.8362, 0.5879], ["Ga", 0.0009, 0.9979, 0.5886], ["Ga", 0.1573, 0.3222, 0.5861], ["Ga", 0.3331, 0.6696, 0.5873], ["Ga", 0.3321, 0.1715, 0.5908], ["Ga", 0.5025, 0.5008, 0.5903], ["Ga", 0.6657, 0.8316, 0.592], ["Ga", 0.5018, 0.9985, 0.589], ["Ga", 0.6574, 0.3332, 0.5887], ["Ga", 0.8373, 0.6677, 0.5925], ["Ga", 0.8319, 0.1714, 0.5899], ["N", 0.168, 0.6688, 0.5749], ["N", 0.337, 0.0042, 0.5769], ["N", 0.1637, 0.1609, 0.5738], ["N", 0.3288, 0.4974, 0.5776], ["N", 0.5024, 0.832, 0.5759], ["N", 0.4958, 0.3352, 0.5748], ["N", 0.6711, 0.6702, 0.5771], ["N", 0.8315, 0.0007, 0.5786], ["N", 0.6648, 0.1682, 0.5758], ["N", 0.8279, 0.4994, 0.5765], ["N", 0.999, 0.8313, 0.5757], ["N", 0.9962, 0.3332, 0.5744], ["Ga", 0.1667, 0.6669, 0.5342], ["Ga", 0.3342, 0.0015, 0.5354], ["Ga", 0.1668, 0.1653, 0.5339], ["Ga", 0.3333, 0.4995, 0.5351], ["Ga", 0.5014, 0.8337, 0.5347], ["Ga", 0.4992, 0.3334, 0.5346], ["Ga", 0.6682, 0.6676, 0.5359], ["Ga", 0.8328, 0.0, 0.5358], ["Ga", 0.6667, 0.1675, 0.5349], ["Ga", 0.8319, 0.5004, 0.5353], ["Ga", 0.999, 0.8323, 0.5349], ["Ga", 0.9989, 0.3332, 0.5341], ["N", 0.0, 0.5, 0.5214], ["N", 0.1667, 0.8333, 0.5214], ["N", 0.0, 0.0, 0.5214], ["N", 0.1667, 0.3333, 0.5214], ["N", 0.3333, 0.6667, 0.5214], ["N", 0.3333, 0.1667, 0.5214], ["N", 0.5, 0.5, 0.5214], ["N", 0.6667, 0.8333, 0.5214], ["N", 0.5, 0.0, 0.5214], ["N", 0.6667, 0.3333, 0.5214], ["N", 0.8333, 0.6667, 0.5214], ["N", 0.8333, 0.1667, 0.5214], ["Ga", 0.0, 0.5, 0.4803], ["Ga", 0.1667, 0.8333, 0.4803], ["Ga", 0.0, 0.0, 0.4803], ["Ga", 0.1667, 0.3333, 0.4803], ["Ga", 0.3333, 0.6667, 0.4803], ["Ga", 0.3333, 0.1667, 0.4803], ["Ga", 0.5, 0.5, 0.4803], ["Ga", 0.6667, 0.8333, 0.4803], ["Ga", 0.5, 0.0, 0.4803], ["Ga", 0.6667, 0.3333, 0.4803], ["Ga", 0.8333, 0.6667, 0.4803], ["Ga", 0.8333, 0.1667, 0.4803], ["N", 0.1667, 0.6667, 0.4669], ["N", 0.3333, 1.0, 0.4669], ["N", 0.1667, 0.1667, 0.4669], ["N", 0.3333, 0.5, 0.4669], ["N", 0.5, 0.8333, 0.4669], ["N", 0.5, 0.3333, 0.4669], ["N", 0.6667, 0.6667, 0.4669], ["N", 0.8333, 1.0, 0.4669], ["N", 0.6667, 0.1667, 0.4669], ["N", 0.8333, 0.5, 0.4669], ["N", 0.0, 0.8333, 0.4669], ["N", 1.0, 0.3333, 0.4669], ["Ga", 0.1667, 0.6667, 0.4257], ["Ga", 0.3333, 1.0, 0.4257], ["Ga", 0.1667, 0.1667, 0.4257], ["Ga", 0.3333, 0.5, 0.4257], ["Ga", 0.5, 0.8333, 0.4257], ["Ga", 0.5, 0.3333, 0.4257], ["Ga", 0.6667, 0.6667, 0.4257], ["Ga", 0.8333, 1.0, 0.4257], ["Ga", 0.6667, 0.1667, 0.4257], ["Ga", 0.8333, 0.5, 0.4257], ["Ga", 0.0, 0.8333, 0.4257], ["Ga", 1.0, 0.3333, 0.4257], ["N", 0.0, 0.5, 0.4123], ["N", 0.1667, 0.8333, 0.4123], ["N", 0.0, 0.0, 0.4123], ["N", 0.1667, 0.3333, 0.4123], ["N", 0.3333, 0.6667, 0.4123], ["N", 0.3333, 0.1667, 0.4123], ["N", 0.5, 0.5, 0.4123], ["N", 0.6667, 0.8333, 0.4123], ["N", 0.5, 0.0, 0.4123], ["N", 0.6667, 0.3333, 0.4123], ["N", 0.8333, 0.6667, 0.4123], ["N", 0.8333, 0.1667, 0.4123], ["Ga", 0.0, 0.5, 0.3712], ["Ga", 0.1667, 0.8333, 0.3712], ["Ga", 0.0, 0.0, 0.3712], ["Ga", 0.1667, 0.3333, 0.3712], ["Ga", 0.3333, 0.6667, 0.3712], ["Ga", 0.3333, 0.1667, 0.3712], ["Ga", 0.5, 0.5, 0.3712], ["Ga", 0.6667, 0.8333, 0.3712], ["Ga", 0.5, 0.0, 0.3712], ["Ga", 0.6667, 0.3333, 0.3712], ["Ga", 0.8333, 0.6667, 0.3712], ["Ga", 0.8333, 0.1667, 0.3712], ["N", 0.1667, 0.6667, 0.3577], ["N", 0.3333, 1.0, 0.3577], ["N", 0.1667, 0.1667, 0.3577], ["N", 0.3333, 0.5, 0.3577], ["N", 0.5, 0.8333, 0.3577], ["N", 0.5, 0.3333, 0.3577], ["N", 0.6667, 0.6667, 0.3577], ["N", 0.8333, 1.0, 0.3577], ["N", 0.6667, 0.1667, 0.3577], ["N", 0.8333, 0.5, 0.3577], ["N", 0.0, 0.8333, 0.3577], ["N", 1.0, 0.3333, 0.3577], ["H", 0.3333, 1.0, 0.3363], ["H", 0.1667, 0.1667, 0.3363], ["H", 0.3333, 0.5, 0.3363], ["H", 0.5, 0.8333, 0.3363], ["H", 0.6667, 0.6667, 0.3363], ["H", 0.6667, 0.1667, 0.3363], ["H", 0.8333, 0.5, 0.3363], ["H", 0.0, 0.8333, 0.3363], ["H", 1.0, 0.3333, 0.3363], ["Ga", 0.0003, 0.4976, 0.0032], ["Ga", 0.1699, 0.8305, 0.0002], ["Ga", 0.0029, 0.0017, 0.0005], ["Ga", 0.1742, 0.3406, 0.0015], ["Ga", 0.3324, 0.6694, 0.0029], ["Ga", 0.3407, 0.1669, 0.9977], ["Ga", 0.497, 0.5004, 0.9981], ["Ga", 0.6584, 0.8301, 0.9949], ["Ga", 0.4973, 0.9957, 0.0021], ["Ga", 0.6682, 0.3337, 0.9972], ["Ga", 0.8393, 0.6671, 0.0004], ["Ga", 0.8363, 0.1597, 0.0006], ["N", 0.1603, 0.6647, 0.0157], ["N", 0.3335, 0.0002, 0.0139], ["N", 0.1728, 0.1695, 0.0115], ["N", 0.3363, 0.504, 0.015], ["N", 0.5058, 0.8357, 0.0149], ["N", 0.5019, 0.3347, 0.0119], ["N", 0.6676, 0.6676, 0.0106], ["N", 0.8312, 0.9909, 0.0128], ["N", 0.6696, 0.1666, 0.0123], ["N", 0.8316, 0.4961, 0.0145], ["N", 0.0058, 0.8386, 0.0138], ["N", 0.0012, 0.3292, 0.0142], ["Ga", 0.1657, 0.667, 0.0556], ["Ga", 0.3331, 0.0003, 0.0546], ["Ga", 0.1681, 0.1668, 0.0538], ["Ga", 0.3344, 0.5008, 0.0551], ["Ga", 0.5022, 0.8342, 0.0549], ["Ga", 0.5007, 0.3339, 0.0533], ["Ga", 0.6664, 0.6676, 0.0529], ["Ga", 0.8318, 0.9973, 0.0539], ["Ga", 0.6675, 0.1678, 0.0538], ["Ga", 0.8322, 0.4992, 0.0547], ["Ga", 0.0009, 0.8339, 0.0545], ["Ga", 1.0, 0.3325, 0.055], ["N", 0.0, 0.5, 0.068], ["N", 0.1667, 0.8333, 0.068], ["N", 0.0, 0.0, 0.068], ["N", 0.1667, 0.3333, 0.068], ["N", 0.3333, 0.6667, 0.068], ["N", 0.3333, 0.1667, 0.068], ["N", 0.5, 0.5, 0.068], ["N", 0.6667, 0.8333, 0.068], ["N", 0.5, 0.0, 0.068], ["N", 0.6667, 0.3333, 0.068], ["N", 0.8333, 0.6667, 0.068], ["N", 0.8333, 0.1667, 0.068], ["Ga", 0.0, 0.5, 0.1091], ["Ga", 0.1667, 0.8333, 0.1091], ["Ga", 0.0, 0.0, 0.1091], ["Ga", 0.1667, 0.3333, 0.1091], ["Ga", 0.3333, 0.6667, 0.1091], ["Ga", 0.3333, 0.1667, 0.1091], ["Ga", 0.5, 0.5, 0.1091], ["Ga", 0.6667, 0.8333, 0.1091], ["Ga", 0.5, 0.0, 0.1091], ["Ga", 0.6667, 0.3333, 0.1091], ["Ga", 0.8333, 0.6667, 0.1091], ["Ga", 0.8333, 0.1667, 0.1091], ["N", 0.1667, 0.6667, 0.1226], ["N", 0.3333, 1.0, 0.1226], ["N", 0.1667, 0.1667, 0.1226], ["N", 0.3333, 0.5, 0.1226], ["N", 0.5, 0.8333, 0.1226], ["N", 0.5, 0.3333, 0.1226], ["N", 0.6667, 0.6667, 0.1226], ["N", 0.8333, 1.0, 0.1226], ["N", 0.6667, 0.1667, 0.1226], ["N", 0.8333, 0.5, 0.1226], ["N", 0.0, 0.8333, 0.1226], ["N", 1.0, 0.3333, 0.1226], ["Ga", 0.1667, 0.6667, 0.1637], ["Ga", 0.3333, 1.0, 0.1637], ["Ga", 0.1667, 0.1667, 0.1637], ["Ga", 0.3333, 0.5, 0.1637], ["Ga", 0.5, 0.8333, 0.1637], ["Ga", 0.5, 0.3333, 0.1637], ["Ga", 0.6667, 0.6667, 0.1637], ["Ga", 0.8333, 1.0, 0.1637], ["Ga", 0.6667, 0.1667, 0.1637], ["Ga", 0.8333, 0.5, 0.1637], ["Ga", 0.0, 0.8333, 0.1637], ["Ga", 1.0, 0.3333, 0.1637], ["N", 0.0, 0.5, 0.1771], ["N", 0.1667, 0.8333, 0.1771], ["N", 0.0, 0.0, 0.1771], ["N", 0.1667, 0.3333, 0.1771], ["N", 0.3333, 0.6667, 0.1771], ["N", 0.3333, 0.1667, 0.1771], ["N", 0.5, 0.5, 0.1771], ["N", 0.6667, 0.8333, 0.1771], ["N", 0.5, 0.0, 0.1771], ["N", 0.6667, 0.3333, 0.1771], ["N", 0.8333, 0.6667, 0.1771], ["N", 0.8333, 0.1667, 0.1771], ["Ga", 0.0, 0.5, 0.2182], ["Ga", 0.1667, 0.8333, 0.2182], ["Ga", 0.0, 0.0, 0.2182], ["Ga", 0.1667, 0.3333, 0.2182], ["Ga", 0.3333, 0.6667, 0.2182], ["Ga", 0.3333, 0.1667, 0.2182], ["Ga", 0.5, 0.5, 0.2182], ["Ga", 0.6667, 0.8333, 0.2182], ["Ga", 0.5, 0.0, 0.2182], ["Ga", 0.6667, 0.3333, 0.2182], ["Ga", 0.8333, 0.6667, 0.2182], ["Ga", 0.8333, 0.1667, 0.2182], ["N", 0.1667, 0.6667, 0.2317], ["N", 0.3333, 1.0, 0.2317], ["N", 0.1667, 0.1667, 0.2317], ["N", 0.3333, 0.5, 0.2317], ["N", 0.5, 0.8333, 0.2317], ["N", 0.5, 0.3333, 0.2317], ["N", 0.6667, 0.6667, 0.2317], ["N", 0.8333, 1.0, 0.2317], ["N", 0.6667, 0.1667, 0.2317], ["N", 0.8333, 0.5, 0.2317], ["N", 0.0, 0.8333, 0.2317], ["N", 1.0, 0.3333, 0.2317], ["H", 0.3333, 1.0, 0.2531], ["H", 0.1667, 0.1667, 0.2531], ["H", 0.3333, 0.5, 0.2531], ["H", 0.5, 0.8333, 0.2531], ["H", 0.6667, 0.6667, 0.2531], ["H", 0.6667, 0.1667, 0.2531], ["H", 0.8333, 0.5, 0.2531], ["H", 0.0, 0.8333, 0.2531], ["H", 1.0, 0.3333, 0.2531], ["O", 0.176, 0.7062, 0.7768], ["O", 0.198, 0.3422, 0.7162], ["N", 0.4273, 0.3707, 0.6835], ["O", 0.494, 0.0161, 0.9626], ["O", 0.0752, 0.2411, 0.6218], ["Si", 0.6972, 0.3223, 0.9242], ["O", 0.9155, 0.1916, 0.8335], ["O", 0.173, 0.374, 0.9629], ["O", 0.1312, 0.1456, 0.8716], ["O", 0.7933, 0.4137, 0.6731], ["O", 0.6055, 0.2996, 0.6273], ["Al", 0.5328, 0.5944, 0.7631], ["Si", 0.2607, 0.3005, 0.7875], ["N", 0.7059, 0.3766, 0.9586], ["O", 0.9544, 0.5015, 0.7186], ["Si", 0.1132, 0.6553, 0.7062], ["O", 0.1076, 0.941, 0.7709], ["Al", 0.7591, 0.9271, 0.7696], ["Si", 0.1826, 0.948, 0.7047], ["Si", 0.1647, 0.4558, 0.7926], ["N", 0.8558, 0.1462, 0.9604], ["O", 0.596, 0.0674, 0.8143], ["O", 0.8241, 0.2172, 0.6282], ["N", 0.2205, 0.5854, 0.709], ["O", 0.9776, 0.3374, 0.6783], ["Al", 0.3876, 0.2277, 0.9228], ["Si", 0.3427, 0.9881, 0.9449], ["Al", 0.926, 0.4376, 0.755], ["Si", 0.0979, 0.0052, 0.8554], ["Si", 0.8672, 0.5182, 0.9512], ["O", 0.5337, 0.1051, 0.7249], ["O", 0.4552, 0.6389, 0.6746], ["Al", 0.0428, 0.633, 0.8018], ["Al", 0.2653, 0.879, 0.8896], ["N", 0.6171, 0.8482, 0.9549], ["O", 0.9833, 0.4681, 0.963], ["O", 0.9768, 0.7107, 0.8234], ["O", 0.8536, 0.6329, 0.8714], ["O", 0.8485, 0.9717, 0.8038], ["O", 0.8045, 0.2369, 0.7178], ["Si", 0.0651, 0.032, 0.7508], ["Al", 0.5185, 0.8493, 0.6496], ["N", 0.0689, 0.6588, 0.6724], ["N", 0.3216, 0.4725, 0.7747], ["O", 0.1998, 0.4527, 0.6526], ["O", 0.5518, 0.8406, 0.9061], ["N", 0.1612, 0.3175, 0.813], ["O", 0.6463, 0.8075, 0.6326], ["Si", 0.9662, 0.6291, 0.8949], ["O", 0.0398, 0.9924, 0.628], ["Al", 0.1587, 0.2767, 0.894], ["O", 0.8996, 0.9696, 0.7465], ["Al", 0.0338, 0.8386, 0.6467], ["Al", 0.6812, 0.6667, 0.6466], ["Si", 0.8659, 0.3659, 0.6961], ["N", 0.8407, 0.9424, 0.9152], ["N", 0.1318, 0.6768, 0.8887], ["Al", 0.0119, 0.1273, 0.8104], ["O", 0.3383, 0.8603, 0.9247], ["O", 0.4514, 0.4984, 0.9613], ["Al", 0.7208, 0.457, 0.7846], ["O", 0.1893, 0.9383, 0.8643], ["Si", 0.5135, 0.5434, 0.6949], ["Al", 0.6535, 0.1769, 0.6405], ["Al", 0.7703, 0.8639, 0.8349], ["N", 0.6677, 0.0366, 0.7624], ["O", 0.1406, 0.4068, 0.8741], ["Si", 0.2775, 0.8254, 0.7556], ["Al", 0.2673, 0.4924, 0.7384], ["Al", 0.7272, 0.1064, 0.8403], ["N", 0.9048, 0.6747, 0.9638], ["O", 0.9043, 0.5506, 0.7761], ["O", 0.6231, 0.7625, 0.7748], ["O", 0.6063, 0.4907, 0.7676], ["O", 0.0208, 0.2218, 0.9207], ["Al", 0.6587, 0.0439, 0.946], ["Al", 0.9043, 0.5545, 0.6517], ["Si", 0.5347, 0.0092, 0.7848], ["Al", 0.2556, 0.234, 0.7003], ["N", 0.5129, 0.5138, 0.6298], ["N", 0.3079, 0.5752, 0.9217], ["Al", 0.3762, 0.5484, 0.6444], ["N", 0.4809, 0.8807, 0.6852], ["O", 0.6723, 0.6252, 0.6821], ["Al", 0.0053, 0.3427, 0.6403], ["Al", 0.42, 0.7301, 0.7103], ["O", 0.1073, 0.1737, 0.7716], ["Al", 0.2489, 0.038, 0.793], ["N", 0.0902, 0.508, 0.8168], ["O", 0.3142, 0.7258, 0.9697], ["O", 0.703, 0.2194, 0.8607], ["N", 0.3699, 0.9726, 0.778], ["Al", 0.8484, 0.7976, 0.8915], ["Si", 0.8201, 0.6216, 0.8361], ["Al", 0.1576, 0.4206, 0.6888], ["Si", 0.1489, 0.1574, 0.6395], ["O", 0.7231, 0.6912, 0.833], ["Si", 0.4859, 0.0341, 0.6935], ["O", 0.5535, 0.2869, 0.9053], ["Si", 0.673, 0.8177, 0.9223], ["O", 0.309, 0.0454, 0.9141], ["O", 0.5472, 0.9982, 0.627], ["Al", 0.0047, 0.328, 0.9487], ["N", 0.3114, 0.2069, 0.6283], ["N", 0.6805, 0.1632, 0.9188], ["N", 0.8535, 0.6809, 0.6338], ["O", 0.9829, 0.7826, 0.911], ["N", 0.0128, 0.5065, 0.6269], ["O", 0.4531, 0.9646, 0.8759], ["O", 0.3353, 0.0253, 0.688], ["O", 0.0786, 0.4256, 0.7613], ["Si", 0.9278, 0.0686, 0.9381], ["Al", 0.0629, 0.3634, 0.8402], ["Si", 0.5161, 0.8511, 0.8717], ["O", 0.7367, 0.3126, 0.7608], ["O", 0.1211, 0.0459, 0.8216], ["O", 0.3945, 0.7925, 0.7431], ["O", 0.68, 0.6908, 0.907], ["N", 0.3023, 0.3238, 0.9176], ["N", 0.1735, 0.8094, 0.7243], ["O", 0.9235, 0.9034, 0.8597], ["Al", 0.0154, 0.8398, 0.9467], ["O", 0.186, 0.8942, 0.9616], ["Al", 0.4704, 0.3373, 0.647], ["O", 0.7388, 0.4695, 0.8211], ["Si", 0.3219, 0.4519, 0.9394], ["N", 0.4679, 0.5921, 0.7256], ["Si", 0.6799, 0.1658, 0.7418], ["Al", 0.5831, 0.1423, 0.8863], ["O", 0.3487, 0.6965, 0.6295], ["O", 0.6037, 0.155, 0.6742], ["Al", 0.2379, 0.589, 0.8872], ["O", 0.3802, 0.7033, 0.8655], ["N", 0.8578, 0.4837, 0.9158], ["O", 0.373, 0.1547, 0.9588], ["O", 0.3488, 0.2233, 0.7906], ["Al", 0.171, 0.6674, 0.6417], ["O", 0.1622, 0.815, 0.6265], ["N", 0.6631, 0.9226, 0.8526], ["O", 0.0668, 0.9013, 0.68], ["N", 0.1795, 0.0785, 0.7231], ["O", 0.0045, 0.9966, 0.9586], ["Al", 0.3987, 0.7481, 0.9381], ["O", 0.1362, 0.1891, 0.6714]]}, "definitions": "The barrier for holes is the channel's valence edge less the insulator's, and that for electrons is the insulator's conduction edge less the channel's. By our own rule, the glass's valence edge passes over one filled level for every 20 anions, which in oxides usually puts it 0.2 to 0.7 eV under the highest, and with nitrogen can put it further. Its conduction edge passes over up to as many empty levels that are spread over fewer than ten atoms.", "run_times": ["r²SCAN and HSE06 on the channel's crystal (4 atoms): 11 s on 16 vCPUs (Intel Xeon).", "melt, quench and vibrations of the glass with PET-MAD, 6 runs (124 atoms): 3,126 to 3,215 s each on 4 vCPUs (AMD EPYC).", "r²SCAN relaxation of the glass in the DFT code, 6 runs (124 atoms): 217 to 723 s each on 16 vCPUs (AMD EPYC).", "levels of the glass in the DFT code, once with HSE06 and twice with dielectric-dependent PBE0, 6 runs (124 atoms): 172 to 326 s each on 16 vCPUs (AMD EPYC, Intel Xeon).", "melt and quench of the insulator on the channel with PET-MAD, 10 runs (312 atoms): 786 to 1,884 s each on 16 vCPUs (AMD EPYC, Intel Xeon).", "r²SCAN relaxation of the stack in the DFT code, 10 runs (402 atoms): 315 to 1,106 s each on 16 vCPUs (AMD EPYC, Intel Xeon)."]}